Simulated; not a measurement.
{"formula": "Mg3Te2Se", "space_group": "Cc", "property": "point defect", "of": {"defect": "Te on Se's site"}, "method": {"name": "r²SCAN+rVV10 supercell at one k-point, searched from several starting structures in PBEsol, corrected for its size, and set against HSE06's band edges", "program": "VASP 6.6.1, with our DFT code for the band edges and the permittivity, and pydefect 0.10.1 for the correction", "known_error": "This sort of defect wasn't checked systematically, but donors' levels deeper than 0.1 eV were 0.4 eV from measured ones on average, and anion vacancies' 0.6 eV, and localised holes were up to 0.8 eV too deep; formation energies were 0.5 eV off for Schottky and Frenkel pairs, nearly all in halides, and a like calculation of neutral oxygen vacancies was 0.8 eV off."}, "notes": ["Charges from +2 to −2 were calculated, in a supercell of 48 atoms whose images lie 11.7 Å apart. There, at one mean-value k-point, away from Γ, VASP relaxed 16 defect structures with PBEsol, and then, with r²SCAN+rVV10, the best at each charge that the defect held. A relaxation stops, often at its first step in the second functional, once it is predicted to gain under 4 meV more in the first or 8 meV in the second, and that gain is counted. One that runs out of steps may have up to 50 meV left. The size correction (after Kumagai and Oba) uses a static permittivity of 7.1.", "The remaining notes are on the crystal's structure and ground state.", "The gap in r²SCAN+rVV10 is typically 20 to 30% too narrow, by our tests.", "With spin–orbit coupling a gap in r²SCAN+rVV10 is usually too narrow, so it needn't be nearer the real one than the gap without."], "caution": "Some of these results are doubtful; see the notes after them.", "values": {"host_band_gap_eV": 3.2, "stable_charges": [1, 0], "transition_levels": [{"charges": "+1/0", "above_valence_band_eV": 0.14, "below_conduction_band_eV": 3.06}], "formation_energy_with_fermi_level_at_valence_band_top_eV": {"+1": -0.13, "0": 0.01}, "formation_energy_with_fermi_level_in_mid_gap_eV": 0.01, "growth_for_these_energies": {"favours_the_defect": "most", "chemical_potentials_from_elements_at_0_K_eV": {"Te": -0.09, "Se": -0.98}, "in_equilibrium_with": ["the phases into which the crystal would decompose, in its place", "solid MgSe from the Materials Project", "solid MgTe from the Materials Project"]}, "unpaired_electrons": {"+1": 1, "0": 0}}, "structure": {"cell": {"a": 7.672, "b": 13.301, "c": 7.658, "beta": 109.33}, "sites": [["Mg", "4a", 0, 0.0735, 0], ["Mg", "4a", 0.0055, 0.239, 0.5225], ["Mg", "4a", 0.0302, 0.416, 0.023], ["Te", "4a", 0.3851, 0.0843, 0.1393], ["Te", "4a", 0.3874, 0.254, 0.6392], ["Se", "4a", 0.3868, 0.4202, 0.1406]], "relaxed_in": "r²SCAN+rVV10", "starting_structure": "a calculated one from the Alexandria database"}, "ground_state": {"method": "r²SCAN+rVV10", "program": "our DFT code", "energy_above_hull_meV_per_atom": 18, "magnetic_order": "none"}, "notes_on_the_results": {"notes": ["Aligned by the mean electrostatic potential, HSE06's valence-band top lies 0.29 eV below r²SCAN+rVV10's, and its conduction-band bottom 0.01 eV below r²SCAN+rVV10's, whose gap is 2.93 eV with the supercell's settings. These values leave out spin–orbit coupling, which narrows the ground state's gap by 0.19 eV. Unless it is said below, a deep level stays put while those edges move, so its depth changes by that edge's shift.", "At the level (+1/0) the hole is localised on a single Te (one with 4 Mg neighbours), though it is at the point of spreading. Its energy is taken from the orbital that it empties, in the distorted cell with that orbital filled, since r²SCAN would spread it out, and moves with the valence-band top from r²SCAN to HSE06. In our tests holes that spread this far over their neighbours came out 0.2 to 0.3 eV too deep in a cell of the usual size.", "At a charge of 0, it has 4 Mg at 2.76 Å, where Se had 4 Mg at 2.59 Å. At a charge of +1 the defect has the localised hole. 38% of its orbital is on one Te, with 24% in all on two more Te, up to 4.4 Å away. The first Te's 4 bonds to Mg, of 2.77 Å, lengthen by between 0.07 and 0.15 Å.", "These energies put the crystal 18 meV per atom above its competing phases of other formulas, which is within the functional's error, so it is taken as level with them, which narrows the chemical potentials' range or fixes them.", "At a charge of −2 at least one starting structure didn't settle, or rearranged the whole cell, and is left out.", "These further numbers aren't settled. The distortion that traps the hole costs 0.28 eV, so that its light would peak at 2.78 eV.", "With the Fermi level at the valence-band top, the formation energy is 7.51 eV at a charge of −2. By these runs that charge is never stable, and in a larger cell the defect may not keep it.", "With the Fermi level less than 0.13 eV above the valence-band top its energy is below zero, so it would form until it had pushed the Fermi level back.", "At a charge of +1 the hole is no deeper than so loose a carrier can come out too deep, so it may not be localised at all. An electron that might trap itself beside it wasn't sought. Only the nearest neighbours are listed, so longer bonds may be left out. HSE06 often makes so wide a gap too narrow, by a few tenths of an eV or, in the widest, by over 2 eV, so levels may lie further from one edge or both than is given, and one just inside the true gap may be missed. The edges' error also passes into the formation energies of charged states, and of those with a shallow or localised carrier."]}, "run_times": {"this_property": ["Our DFT code, r²SCAN single point, 2 runs (12 atoms): 9 s (3×3×3 k-mesh) and 24 s (5×5×5 k-mesh) on 4 vCPUs (AMD EPYC).", "Our DFT code, r²SCAN single point with band energies (12 atoms, 3×3×3 k-mesh, bands at 72 k-points): 13 s on 16 vCPUs (AMD EPYC).", "Our DFT code, r²SCAN single point with band energies (12 atoms, 3×3×3 k-mesh, bands at 13 k-points): 17 s on 4 vCPUs (AMD EPYC).", "Our DFT code, HSE06 single point with band energies (12 atoms, 20 k-points, bands at 2 k-points): 1.7 min on 16 vCPUs (AMD EPYC).", "Our DFT code, r²SCAN single point with band energies (12 atoms, 4×4×4 k-mesh, bands at 4 k-points): 24 s on 4 vCPUs (AMD EPYC).", "Our DFT code, r²SCAN DFPT Γ-point phonons, permittivity and Born charges with their ground state (12 atoms, 3×3×3 k-mesh, further k-points of its own for the field's response): 80 s on 16 vCPUs (AMD EPYC).", "pydefect, finite-size charge corrections, 18 runs: 2 to 3 s each on 4 vCPUs (AMD EPYC), summing to 48 s.", "Its runs, timed or not, include those on the perfect crystal, and any on an element, but not those behind its hull of competing phases."]}}